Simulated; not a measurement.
{"formula": "USnN", "space_group": "P4/nmm", "property": "plasma frequency and Fermi velocity", "method": {"name": "r²SCAN", "program": "The DFT code and BoltzTraP2 26.3.1", "known_error": "In our tests on 28 metals, its plasma frequencies missed the measured ones by 13% in the median and were mostly too high, most of all in the magnets Fe and FeSn, at 1.7 and 2.6 times the measured."}, "notes": ["BoltzTraP2 interpolated the bands from 168 irreducible k-points. The sums over the Fermi surface are at 300 K, without spin–orbit coupling. The plasma frequency is Drude's, unscreened. All electrons are taken to have one mean free path λ, which isn't calculated. Correlations that make electrons heavier are left out.", "In reality an actinide's 5f bands are much changed by spin–orbit coupling and by correlation, which are left out, so these figures are only a rough guide wherever those bands reach the Fermi level.", "These are the figures of the magnetic order that is given, and can change much with that order.", "The remaining notes are on the crystal's structure and ground state.", "A partly filled 5f shell has several states in r²SCAN, and a calculation can end in one that is up to 0.1 eV per atom above the lowest, with another gap and another ranking of the magnetic orders. In our tests, r²SCAN's volumes for metals with moments on uranium ran from 4% too small to 7% too large. In our tests against measurement, r²SCAN bound U₂N₃ too strongly, by 0.12 to 0.15 eV per atom, though it had UN's formation energy right.", "DFT can miss strong correlation in the 5f bands of uranium, so the real states at the Fermi level may be quite different.", "r²SCAN can give a metal moments that are too large, or that the real one lacks, and can choose the wrong order."], "caution": "The crystal's structure or ground state is in some doubt; see the notes after the results.", "structure": {"origin_choice": 2, "cell": {"a": 3.969, "c": 7.832}, "sites": [["U", "2c", 0.25, 0.25, 0.1403], ["Sn", "2c", 0.25, 0.25, 0.5811], ["N", "2a", 0.75, 0.25, 0]], "relaxed_in": "r²SCAN", "starting_structure": "a guess, made by putting other elements into another crystal's structure, and relaxing or resizing it with learned potentials"}, "values": {"plasma_frequency_eV": 3.87, "rms_fermi_velocity_1e5_m_per_s": 4.99, "resistivity_times_mean_free_path_1e-16_ohm_m2": 20.4, "lowest_plasma_frequency_eV": 1.38, "highest_plasma_frequency_eV": 4.63, "resistivity_times_mean_free_path_along_best_axis_1e-16_ohm_m2": 14.9, "resistivity_times_mean_free_path_along_worst_axis_1e-16_ohm_m2": 77.0, "spin_polarisation_of_current_percent": -26}, "ground_state": {"method": "r²SCAN", "program": "dft", "energy_above_hull_meV_per_atom": 0, "magnetic_order": "ferromagnetic"}, "notes_on_the_results": {"notes": ["The plasma frequency is 4.63 eV in the ab plane and 1.38 along c, with a root mean square of 3.87.", "The resistivity times λ is 14.9 × 10⁻¹⁶ Ω m² in the ab plane and 77.0 along c, with a harmonic mean of 20.4.", "The mean plasma frequency is 2.34 eV for the majority spin and 3.07 eV for the minority spin, which add in squares. In these sums the two spins have 0.39 and 0.08 states per eV and atom, with root-mean-square velocities of 3.31 and 9.78 × 10⁵ m/s. With one relaxation time, the current's spin polarisation is 26%, in favour of the minority spin.", "The remaining notes are on the crystal's structure and ground state.", "The ground state's moments on uranium are the spins alone, without the orbital moments that spin–orbit coupling brings. The real moments on uranium, and their order, may be quite different, and in many such metals they vanish."]}, "run_times": {"this_property": ["r²SCAN single point with band energies, 3 runs (6 atoms, 810 k-points, spin-polarised): from 13 s (bands at 168 k-points) to 24 s (bands at 320 k-points) on 16 vCPUs, summing to 51 s.", "BoltzTraP2, band interpolation and Boltzmann transport, 2 runs (6 atoms): 12 s (13 bands, 168 irreducible k-points) and 15 s (12 bands, 72 irreducible k-points) on 4 vCPUs (AMD EPYC).", "Together these used 15 vCPU-minutes."]}}